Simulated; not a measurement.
{"formula": "C30H30Gd2N2O16", "space_group": "P-1", "property": "magnetic ordering temperature, exchange couplings and magnons", "method": {"name": "r²SCAN+rVV10 fit to collinear orders' energies, with a classical Monte Carlo", "program": "The DFT code and UppASD 6.0.2", "known_error": "Our tests had too few crystals with such spins to give its error."}, "notes": ["These values belong to the calculated collinear order, which may well not be the real one, and another order would have others.", "The couplings are from the energies of collinear orders, with the relaxed crystal held. 13 runs were made, in cells of up to 160 atoms. The k-meshes have 8 to 18 points.", "The model leaves out anisotropy, which can hold a collinear order against a small gain.", "The Curie–Weiss temperature is much rougher than an ordering temperature, and can have the wrong sign where couplings compete.", "A coupling's neighbours are the number of such pairs that an atom of its first site has, on average.", "With the same couplings, quantum spins S would have mean-field and Curie–Weiss temperatures (S + 1)/S times as large as these classical ones.", "The model leaves out the spins' dipolar energy, which matters where they order at a few kelvin.", "The remaining notes are on the crystal's structure and ground state.", "The gap in r²SCAN+rVV10 is typically 20 to 30% too narrow, by our tests.", "r²SCAN+rVV10 can choose the wrong magnetic order, or give one to a crystal that really has none."], "caution": "Some of these results are doubtful; see the notes after them.", "values": {"curie_temperature_K": null, "mean_field_temperature_K": null, "curie_weiss_temperature_K": 0.15, "model_keeps_the_order": false, "magnon_bandwidth_meV": null, "mean_spins_with_what_they_induce_μB": {"Gd": 7.0}, "chief_couplings": [{"pair": "Gd–Gd", "distance_Å": 4.26, "neighbours": 1, "J_meV": 0.04}, {"pair": "Gd–Gd", "distance_Å": 7.6, "neighbours": 1, "J_meV": 0.0}, {"pair": "Gd–Gd", "distance_Å": 8.5, "neighbours": 1, "J_meV": 0.0}, {"pair": "Gd–Gd", "distance_Å": 8.66, "neighbours": 2, "J_meV": 0.0}]}, "structure": {"cell": {"a": 8.661, "b": 10.228, "c": 10.666, "alpha": 62.43, "beta": 70.75, "gamma": 82.2}, "sites": [["N", "2i", 0.1371, 0.2311, 0.2807], ["H", "2i", 0.1028, 0.8494, 0.6139], ["H", "2i", 0.0447, 0.3192, 0.8995], ["H", "2i", 0.0072, 0.129, 0.5092], ["H", "2i", 0.0607, 0.6947, 0.5939], ["H", "2i", 0.0757, 0.4054, 0.6161], ["H", "2i", 0.0738, 0.1427, 0.1619], ["H", "2i", 0.1341, 0.1522, 0.7313], ["H", "2i", 0.2273, 0.4108, 0.6675], ["H", "2i", 0.2855, 0.1812, 0.1096], ["H", "2i", 0.2385, 0.6354, 0.9681], ["H", "2i", 0.2885, 0.9563, 0.8874], ["H", "2i", 0.1938, 0.0256, 0.2773], ["H", "2i", 0.3524, 0.3507, 0.156], ["H", "2i", 0.4665, 0.742, 0.6974], ["H", "2i", 0.5221, 0.9457, 0.7446], ["Gd", "2i", 0.3688, 0.5648, 0.3433], ["C", "2i", -0.014, 0.2021, 0.4028], ["C", "2i", 0.0229, 0.3991, 0.9429], ["C", "2i", 0.0761, 0.0852, 0.8488], ["C", "2i", 0.0868, 0.8904, 0.0861], ["C", "2i", 0.1336, 0.5776, 0.9815], ["C", "2i", 0.1563, 0.4758, 0.9244], ["C", "2i", 0.1621, 0.9764, 0.935], ["C", "2i", 0.1797, 0.7693, 0.1751], ["C", "2i", 0.1744, 0.1398, 0.2034], ["C", "2i", 0.2425, 0.3316, 0.2512], ["C", "2i", 0.3237, 0.4461, 0.8466], ["C", "2i", 0.4395, 0.7669, 0.4411], ["C", "2i", 0.483, 0.8548, 0.6112], ["C", "2i", 0.4718, 0.8863, 0.4726], ["C", "2i", 0.5121, 0.9681, 0.6379], ["O", "2i", 0.1097, 0.6889, 0.3124], ["O", "2i", 0.1799, 0.4566, 0.5848], ["O", "2i", 0.2191, 0.4009, 0.3258], ["O", "2i", 0.3255, 0.7477, 0.1131], ["O", "2i", 0.3419, 0.3624, 0.7839], ["O", "2i", 0.3755, 0.8008, 0.3405], ["O", "2i", 0.4455, 0.5047, 0.8422], ["O", "2i", 0.4752, 0.6337, 0.5156]], "relaxed_in": "r²SCAN+rVV10", "starting_structure": "a measured one from the Crystallography Open Database"}, "ground_state": {"method": "r²SCAN+rVV10", "program": "dft", "energy_above_hull_meV_per_atom": 147, "magnetic_order": "ferromagnetic", "kind_of_order_is_decided_in_this_method": false}, "notes_on_the_results": {"notes": ["They are fitted to E = −Σ J e·e over pairs of unit vectors, so a positive J favours parallel spins. There are 5 couplings, out to 8.7 Å, which take in those of longer bonds. Of the couplings, 1 is too small to tell from none, and taken as none. The fit misses the energies by 0.00 meV per spin, where those energies span 0.04 meV per spin.", "All of one atom's couplings add up to: Gd +0.04 meV.", "Cooled in UppASD, the model ends in another collinear order, under 0.01 meV per spin below this order. That gain is 10.1% of the cooled state's energy. In that state the Gd–Gd pairs at 7.60 Å that are parallel in this order have a mean cosine of −1.00, and the Gd–Gd pairs at 8.50 Å that are parallel in this order have a mean cosine of −1.00.", "In a classical Monte Carlo (UppASD) the cooled state orders at 0.01 K, against 0.17 K in mean field. Since that state isn't the collinear order that was calculated, neither of its temperatures is given as a value.", "The remaining notes are on the crystal's structure and ground state.", "Its volume ends 6% smaller than in the measured structure from which it began.", "The magnetic order is undecided, since the lowest states are too close to rank with confidence."]}, "run_times": {"this_property": ["r²SCAN+rVV10 single point, 13 runs (spin-polarised): from 26 s (80 atoms, 18 k-points) to 52 s (160 atoms, 12 k-points) on 16 vCPUs (AMD EPYC), summing to 9.2 min.", "UppASD, classical Heisenberg Monte Carlo temperature scan with the model's ground state (2 spins and 5 couplings per cell, supercells of some thousands of spins): 28 s on 16 vCPUs (AMD EPYC).", "Together these used 2.6 vCPU-hours."]}}